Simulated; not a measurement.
{"formula": "ZnPtTaO6", "space_group": "P4_2nm", "property": "magnetic moments under pressure", "method": {"name": "r²SCAN, from cells of slightly less and more volume with the shape and atoms relaxed, at 0 K", "program": "dft", "known_error": "In our tests of r²SCAN on three strongly magnetic metals, the net moment's fall with pressure was within 12% of the measured one in two of them, but three times too small in YFe₂, and in 29 crystals whose d ln m/d ln V was 1 or more, another meta-GGA found no magnetic order in half, and typically differed by a factor of two in the rest."}, "notes": ["The values leave out spin–orbit coupling.", "The remaining notes are on the crystal's structure and ground state.", "Without a U, r²SCAN can turn an insulating oxide or halide with moments into a metal.", "r²SCAN can give a metal moments that are too large, or that the real one lacks, and can choose the wrong order."], "caution": "The crystal's structure or ground state is in some doubt; see the notes after the results.", "structure": {"cell": {"a": 4.664, "c": 9.258}, "sites": [["Zn", "2a", 0, 0, 0], ["Pt", "2a", 0, 0, 0.3328], ["Ta", "2a", 0, 0, 0.6691], ["O", "4c", 0.1889, 0.1889, 0.5008], ["O", "4c", 0.1982, 0.1982, 0.1735], ["O", "4c", 0.205, 0.205, 0.8243]], "relaxed_in": "r²SCAN", "starting_structure": "a calculated one from the Alexandria database"}, "values": {"log_moment_slope_with_log_volume": 0.41, "hydrostatic_bulk_modulus_GPa": 205}, "ground_state": {"method": "r²SCAN", "program": "dft", "energy_above_hull_meV_per_atom": 91, "magnetic_order": "ferromagnetic"}, "notes_on_the_results": {"notes": ["With 2% less and more volume (steps of 0.02 in ln V), and the shape and atoms relaxed, in the same magnetic order, the pressure changes by +4.29 and −3.89 GPa, which is a bulk modulus of 205 GPa. Each 1% of volume changes a by 0.40% and c by 0.20%.", "The integral of the spin density's size, which is 0.12 μB per atom, changes by −0.87% when squeezed and by +0.77% when stretched, so d ln m/d ln V is 0.41. The net moment changes by −0.004 and +0.002 μB per formula unit.", "The remaining notes are on the crystal's structure and ground state.", "Spin–orbit coupling takes the ground state's density of states at the Fermi level from 0.30 to 0.55 per eV per atom. So large a change may come from a sharp peak, and is then unreliable.", "Spin–orbit coupling takes the ground state's largest spin moment from 0.28 to 0.15 μB."]}, "run_times": {"this_property": ["r²SCAN relaxation in a fixed cell, 5 runs (18 atoms, 432 k-points, spin-polarised): from 55 s (4 steps) to 98 s (5 steps) on 16 vCPUs (Intel Xeon), summing to 6.1 min."]}}